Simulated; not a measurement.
{"formula": "NiAuGa4", "space_group": "P4/mmm", "property": "electric field gradients and quadrupole couplings", "method": {"name": "r²SCAN", "program": "our DFT code", "known_error": "These runs use's own PAW data, which differ from the ground state's."}, "notes": ["The gradients are for atoms at rest. Vzz is the tensor's principal value of largest size. A coupling is the size of eQVzz/h, for the isotope's tabulated quadrupole moment Q (Stone, IAEA, INDC(NDS)-0833, 2021).", "Spin–orbit coupling is left out, which can move the gradients at and beside Au. In our tests it moved some heavy elements' by next to nothing, and Bi's in Bi₂Se₃ by over half."], "caution": "Some of these results are doubtful; see the notes after them.", "values": {"sites": {"Ni": {"Vzz_1e21_V_per_m2": 0.75, "asymmetry": 0.0, "isotope": "61Ni", "quadrupole_coupling_size_MHz": 2.95, "highest_NQR_line_MHz": 1.47}, "Au": {"Vzz_1e21_V_per_m2": -13.5, "asymmetry": 0.0, "Vzz_axis": "along c", "isotope": "197Au", "quadrupole_coupling_size_MHz": 178, "highest_NQR_line_MHz": 88.9}, "Ga": {"Vzz_1e21_V_per_m2": -4.68, "asymmetry": 0.93, "isotope": "69Ga", "quadrupole_coupling_size_MHz": 19.3, "highest_NQR_line_MHz": 11.0}}}, "structure": {"cell": {"a": 4.008, "c": 6.237}, "sites": [["Ni", "1a", 0, 0, 0], ["Au", "1d", 0.5, 0.5, 0.5], ["Ga", "4i", 0, 0.5, 0.2188]], "relaxed_in": "r²SCAN", "starting_structure": "a calculated one from the Alexandria database"}, "ground_state": {"method": "r²SCAN", "program": "our DFT code", "energy_above_hull_meV_per_atom": 9, "magnetic_order": "none"}, "notes_on_the_results": {"notes": ["By Löwdin's projections in our DFT code, Au's d orbitals hold 9.51 electrons, and dxy + dx²−y² − (dxz + dyz)/2 − dz² is +0.05, with z along the axis of Vzz. These counts move charge from anions to cations, so they compare only between sites with like neighbours, and to about 0.03 electron. A positive imbalance makes Vzz more positive, but uneven p orbitals, which aren't counted, often outweigh it.", "The gradient at Au is less sure than the known error says. Those of linear gold(I) were 11 to 38% too small, and those of square-planar gold(III) up to 1.9 mm/s off, most of all where the measured one is near zero.", "The gradient at Ni is less sure than the known error says. In our repeats of gradients over 0.3 × 10²¹ V/m² that passed our other checks, our DFT code's and VASP's sizes differed by over a quarter at 17 of 48 sites of Ni, against 4% of the sites of most other elements.", "At Ni and Ga, a coarser mesh of k-points may change the gradient by up to a quarter, or by 0.04 × 10²¹ V/m² where it is small.", "Where the asymmetry is near 1, Vzz's sign and axis say little."]}, "run_times": {"this_property": ["Our DFT code, r²SCAN single point with electric field gradients (6 atoms, 4,046 k-points): 58 s on 4 vCPUs (Intel Xeon).", "Our DFT code, r²SCAN single point with electric field gradients on a coarser k-mesh as a check (6 atoms, 1,694 k-points): 19 s on 4 vCPUs (Intel Xeon).", "Our DFT code, r²SCAN single point (6 atoms, 864 k-points): 15 s on 4 vCPUs (AMD EPYC).", "Together these used 6.1 vCPU-minutes."]}}